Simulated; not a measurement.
{"formula": "Na2ZnHf2Se6", "space_group": "C2/m", "property": "relaxed structure and formation energy", "method": {"name": "r²SCAN+rVV10", "program": "dft"}, "notes": ["A learned potential took the relaxation's first steps, and DFT finished it. No distortion of lower symmetry was looked for, except any that an order of spins or orbitals brings, so the crystal may be unstable against one.", "The values with spin–orbit coupling rest on a further run, with no atom moved. All the others leave it out.", "The hull is built from a list of measured and predicted phases of these elements, in the same method. Most of those were relaxed by a learned potential and then loosely by DFT, which in a few left the potential's cell as it was.", "In our tests the cohesive energies of 22 transition metals missed by 0.4 eV per atom on average, and a compound carries its elements' errors in proportion.", "A label such as Se1 counts that element's sites, in the structure's order.", "The formation energy is relative to bcc Na, hcp Zn, hcp Hf and trigonal Se.", "Our list of phases has no other structure of this formula, so none was compared.", "The gap in r²SCAN+rVV10 is typically 20 to 30% too narrow, by our tests.", "With spin–orbit coupling a gap in r²SCAN+rVV10 is usually too narrow, so it needn't be nearer the real one than the gap without."], "structure": {"cell": {"a": 6.58, "b": 11.554, "c": 7.278, "beta": 107.59}, "sites": [["Na", "4g", 0, 0.1636, 0], ["Zn", "2c", 0, 0, 0.5], ["Hf", "4h", 0, 0.3315, 0.5], ["Se", "4i", 0.2586, 0, 0.2874], ["Se", "8j", 0.2435, 0.1685, 0.7205]], "relaxed_in": "r²SCAN+rVV10", "before_relaxation": {"source": "a calculated one from the Alexandria database", "space_group": "C2/m", "cell": {"a": 6.592, "b": 11.793, "c": 7.479, "beta": 107.3}, "sites": [["Na", "4g", 0, 0.1611, 0], ["Zn", "2c", 0, 0, 0.5], ["Hf", "4h", 0, 0.3297, 0.5], ["Se", "4i", 0.2558, 0, 0.2977], ["Se", "8j", 0.2464, 0.1721, 0.7186]]}}, "values": {"formation_energy_eV_per_atom": -1.342, "energy_above_hull_meV_per_atom": 64, "cohesive_energy_eV_per_atom": 4.39, "band_gap_eV": 1.33, "gap_is_direct": false, "least_direct_gap_eV": 1.73, "density_g_per_cm3": 5.93, "volume_Å3_per_atom": 23.97, "magnetic_order": "none", "formation_energy_with_spin_orbit_eV_per_atom": -1.341, "band_gap_with_spin_orbit_eV": 1.16, "least_direct_gap_with_spin_orbit_eV": 1.71, "dimensions_of_bonding": 3, "is_polar": false, "nearest_neighbours_Å": {"Zn–Se": 2.62, "Hf–Se": 2.66, "Na–Se": 2.94}, "neighbours": {"Na": "6 Se (2 at 2.94 and 4 at 2.95 Å) [NaSe₆ octahedron, angles 80 to 101°]", "Zn": "6 Se (2 at 2.62 and 4 at 2.72 Å) [ZnSe₆ octahedron]", "Hf": "6 Se (2 at 2.66, 2 at 2.67 and 2 at 2.69 Å) [HfSe₆ octahedron]", "Se1": "1 Zn at 2.62 Å, 2 Hf at 2.69 Å and 2 Na at 2.95 Å", "Se2": "2 Hf at 2.66 and 2.67 Å, 1 Zn at 2.72 Å and 2 Na at 2.94 and 2.95 Å"}, "shortest_distances_of_other_pairs_Å": {"Na–Na": 3.78, "Hf–Hf": 3.79, "Zn–Hf": 3.82}, "lowest_mixture_of_other_formulas": [{"formula": "Na2HfSe3", "space_group": "C2/m", "share_of_atoms": 0.545, "formation_energy_eV_per_atom": -1.529, "structure_is_by_analogy": true}, {"formula": "HfSe2", "space_group": "P-3m1", "share_of_atoms": 0.273, "formation_energy_eV_per_atom": -1.545, "structure_is_from": "the Materials Project"}, {"formula": "ZnSe", "space_group": "F-43m", "share_of_atoms": 0.182, "formation_energy_eV_per_atom": -0.828, "structure_is_from": "the Materials Project"}], "energy_above_that_mixture_meV_per_atom": 64}, "notes_on_the_results": {"notes": ["Through its 6 Se, Na shares edges with 3 Na, 2 Zn and 4 Hf, and corners with 2 Zn and 4 Hf. Through its 6 Se, Zn shares edges with 4 Na and 6 Hf, and corners with 4 Na. Through its 6 Se, Hf shares edges with 4 Na, 3 Zn and 3 Hf, and corners with 4 Na.", "No moments survive from a start with parallel spins.", "The band gap is indirect, from Γ to a point near k = (0.32, 1, −0.31). The least direct gap lies at the zone-boundary point k = (0, 1, 0). Here k is in the reciprocal axes of the conventional cell."], "on_the_method": {"known_error": "On compounds with a large volume per atom in our tests, it missed measured formation enthalpies by 0.06 eV per atom and volumes by 1.7% on average. Its competing phases and elements may have used any of our builds. Put on one zero, their energies agreed within 0.13 meV per atom in nine of ten, but about one magnetic run in fifty ended in another state."}}, "run_times": {"relaxation_and_ground_state": ["The learned potential PET-MAD, first guess at the structure, which DFT may not use (11 atoms): 9 s on 4 vCPUs (Intel Xeon).", "r²SCAN+rVV10 single point, 2 runs (11 atoms): 9 s (3×3×3 k-mesh) and 33 s (36 k-points, spin-polarised) on 4 vCPUs (Intel Xeon).", "r²SCAN+rVV10 single point (11 atoms, 180 k-points): 15 s on 16 vCPUs (Intel Xeon).", "r²SCAN+rVV10 relaxation (11 atoms, 36 k-points, 6 steps): 13 s on 16 vCPUs (Intel Xeon).", "r²SCAN+rVV10 single point with band energies, 2 runs (11 atoms, 36 k-points): 9 s (bands at 43 k-points) and 14 s (bands at 93 k-points) on 16 vCPUs (Intel Xeon).", "r²SCAN+rVV10 single point with band energies (11 atoms, 36 k-points, bands at 30 k-points): 27 s on 4 vCPUs (Intel Xeon).", "r²SCAN+rVV10+SOC single point with band energies, 2 runs (11 atoms, 3×3×3 k-mesh): 8 s (bands at 12 k-points) and 14 s (with a search for the band edges over many further k-points) on 16 vCPUs.", "Together these used 25 vCPU-minutes."]}}